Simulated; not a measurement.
{"formula": "Sr2Mn3Sb2O2", "space_group": "I4/mmm", "property": "lattice thermal conductivity", "of": {"temperature_K": 600}, "method": {"name": "the phonons' Boltzmann equation with three-phonon, four-phonon and isotope scattering but none by electrons or spins, and wave-like tunnelling between branches, on forces from r²SCAN", "program": "The DFT code, phono3py 4.13 and FourPhonon 1.3, with our own scripts for the force constants", "known_error": "In our test on six metals, against the lattice's part in published calculations that have the electrons' scattering, three came within 15% and three were about 2 to 4 times too high, and four carbides and nitrides that we checked for their high values were 4 to 9 times too high."}, "notes": ["The crystal is taken as perfectly ordered, and any mixing of its elements on one kind of site, as in a solid solution, would usually lower the conductivity, and greatly if their masses differ widely.", "The conductivity is a mean over directions, for the perfect lattice as it is at 0 K, whether or not that survives to this temperature.", "The force constants were fitted to the forces in 46 randomly displaced supercells, without the long-range forces of Born charges, which need a gap.", "In r²SCAN the crystal has no gap, or one of under 0.1 eV. Heat that electrons carry, which is most of a good metal's, is left out, and so is their scattering of phonons. In our test, InAs, InSb and black phosphorus, whose calculated gaps are under 0.1 eV, came within 13% of their measured conductivities. Cu, TiC and θ-TaN came within 15% of the lattice's part in published calculations that have that scattering, but W was 4 times as high. Al was about 2 to 3.5 times as high as published even without it. TiN, HfN, TaC and NbC, which were checked for their high values, were 4 to 9 times as high as published lattice parts.", "The strongest bonds set the cubic forces' share, which says little of a loosely held atom.", "The carriers' medians are weighted by the heat that each mode carries, and that of the free path needn't be the product of the other two. These medians follow whichever modes still carry the heat, so more scattering can raise them.", "Branches are counted from the lowest at each wavevector.", "The phonons' mesh has 1,014 wavevectors, and a listed mode's share of the heat is that of all its equivalent wavevectors together. The modes nearest Γ also stand for the longer waves that the mesh misses, so their shares, and those of the lowest frequencies, depend on the mesh. The four-phonon rates are sampled at random, so the lifetime and share of a mode that is scattered mostly that way can be far off.", "Tunnelling between branches is in the conductivity, and is left out of the shares of the heat and of the medians.", "The grains' walls are taken to scatter every phonon. The values by axis within one grain have the bulk crystal's tunnelling.", "An element's sites are numbered in the order in which the structure lists them.", "The heat capacity and the diffusivity too are the vibrations' alone.", "The supercells' electrons are smeared by 0.2 eV, which weakens any anomaly that comes from the Fermi surface.", "Wavevectors q are in the reciprocal axes of the conventional cell.", "The values leave out spin–orbit coupling.", "The remaining notes are on the crystal's structure and ground state.", "r²SCAN can give a metal moments that are too large, or that the real one lacks, and can choose the wrong order.", "r²SCAN's large moments on Mn made several metals' volumes over 5% too large in our tests."], "caution": "Some of these results are doubtful; see the notes after them.", "structure": {"cell": {"a": 4.228, "c": 20.055}, "sites": [["Sr", "4e", 0, 0, 0.4199], ["Mn", "2a", 0, 0, 0], ["Mn", "4d", 0, 0.5, 0.25], ["Sb", "4e", 0, 0, 0.1648], ["O", "4c", 0, 0.5, 0]], "relaxed_in": "r²SCAN", "starting_structure": "a calculated one from the Materials Project"}, "values": {"conductivity_W_per_m_K": 1.5, "conductivity_by_axis_W_per_m_K": {"a": 1.8, "b": 1.8, "c": 0.96}, "isotopically_pure_conductivity_W_per_m_K": 1.5, "conductivity_in_100_nm_grains_W_per_m_K": 1.3, "conductivity_by_axis_within_one_100_nm_grain_W_per_m_K": {"a": 1.6, "b": 1.6, "c": 0.72}, "frequency_below_which_heat_is_carried_in_100_nm_grains_cm-1": {"50%": 64, "90%": 202}, "percent_of_heat_by_the_lowest_three_branches_in_100_nm_grains": 53, "lattice_thermal_diffusivity_mm2_per_s": 0.75, "isochoric_heat_capacity_MJ_per_m3_K": 2.04, "heat_carriers": {"median_free_path_nm": 7.0, "median_speed_km_per_s": 2.2, "median_lifetime_ps": 3.7, "percent_of_heat_capacity_that_carries_half_the_heat": 1.6}, "frequency_below_which_heat_is_carried_cm-1": {"50%": 57, "90%": 191}, "percent_of_heat_by_frequency_cm-1": {"0 to 25": 19, "25 to 50": 27, "50 to 75": 22, "75 to 100": 10, "100 to 125": 6, "125 to 150": 1, "150 to 175": 3, "175 to 200": 3, "200 to 225": 3, "225 to 250": 1, "over 250": 4}, "percent_of_heat_by_branch": {"1": 21, "2": 19, "3": 20, "4": 8, "5": 4, "6": 4, "7 to 27": 24}, "modes_that_carry_the_most_heat": [{"branch": 3, "at": "q = (1/13, 0, 0)", "equivalent_wavevectors": 4, "frequency_cm-1": 28, "speed_km_per_s": 4.4, "lifetime_ps": 14, "percent_of_heat": 3.7}, {"branch": 3, "at": "q = (0, 0, 1/3)", "equivalent_wavevectors": 2, "frequency_cm-1": 21, "speed_km_per_s": 3.7, "lifetime_ps": 41, "percent_of_heat": 3.3}, {"branch": 3, "at": "q = (1/13, 0, 1/3)", "equivalent_wavevectors": 8, "frequency_cm-1": 36, "speed_km_per_s": 4.2, "lifetime_ps": 8.2, "percent_of_heat": 3.2}, {"branch": 2, "at": "q = (1/13, 0, 0)", "equivalent_wavevectors": 4, "frequency_cm-1": 19, "speed_km_per_s": 2.9, "lifetime_ps": 28, "percent_of_heat": 3.2}, {"branch": 1, "at": "q = (1/13, 0, 1/3)", "equivalent_wavevectors": 8, "frequency_cm-1": 19, "speed_km_per_s": 2.2, "lifetime_ps": 27, "percent_of_heat": 2.9}, {"branch": 1, "at": "q = (1/13, 0, 0)", "equivalent_wavevectors": 4, "frequency_cm-1": 16, "speed_km_per_s": 2.6, "lifetime_ps": 31, "percent_of_heat": 2.8}, {"branch": 2, "at": "q = (1/13, 0, 1/3)", "equivalent_wavevectors": 8, "frequency_cm-1": 24, "speed_km_per_s": 2.8, "lifetime_ps": 16, "percent_of_heat": 2.6}, {"branch": 1, "at": "q = (1/13, 1/13, 1/3)", "equivalent_wavevectors": 8, "frequency_cm-1": 25, "speed_km_per_s": 2.3, "lifetime_ps": 16, "percent_of_heat": 1.6}], "heat_capacity_weighted_anharmonic_linewidth_percent_of_frequency": 6.9, "cubic_forces_at_classical_thermal_displacements_percent_of_harmonic": 28, "four_phonon_percent_of_heat_carrying_phonons_scattering": 16, "tunnelling_percent_of_conductivity": 14}, "ground_state": {"method": "r²SCAN", "program": "dft", "energy_above_hull_meV_per_atom": 0, "magnetic_order": "antiferromagnetic"}, "notes_on_the_results": {"notes": ["The forces are those of the antiferromagnetic state that was calculated, at 0 K. Its spins then have less symmetry than the crystal, so the fit averages the force constants over their domains, and misses the harmonic forces by 1.4%. Heat that the spins carry is left out, and so is their scattering of phonons. That scattering would lower the lattice's part, above all where the spins are disordered.", "The conductivity would be 20% higher without four-phonon scattering, and 1% lower in the relaxation-time approximation.", "Our own correction for the longest sound waves, which phono3py's mesh samples poorly, gives 10% of the conductivity.", "Tunnelling isn't calculated again for the mean values without four-phonon scattering, with one isotope of each element and in grains, but is held at 0.21 W/(m K).", "By the fitted force constants, the lowest optical mode at Γ is 73 cm⁻¹, moving the atoms mostly perpendicular to c, with 55% of its kinetic energy on Sb, 32% on Sr and 13% on Mn (13% on Mn2); and the lowest mode of the waves that double the cell, at the zone-boundary point q = (0, 0, 1), is 42 cm⁻¹, moving the atoms mostly perpendicular to c, with 58% of its kinetic energy on Sb, 30% on Mn (30% on Mn2) and 12% on Sr.", "At 600 K its phonons are strongly damped. Heat then also shifts their frequencies, which is left out, and can change the value by a third or more.", "A separate calculation of its harmonic spectrum, by frozen waves, found no imaginary mode at its own wavevectors.", "The remaining notes are on the crystal's structure and ground state.", "In its magnetic order, a distortion strains the crystal by up to 0.3% and shifts atoms by up to 0.01 Å, which is averaged out in the structure that is given."]}, "run_times": {"this_property": ["Drawing of randomly displaced supercells: 1 s on 4 vCPUs (AMD EPYC).", "r²SCAN single point, 50 runs (spin-polarised): from 77 s (54 atoms, 24 k-points) to 8.5 min (90 atoms, 32 k-points) on 16 vCPUs (AMD EPYC), summing to 2.7 h.", "phono3py and FourPhonon, phonon Boltzmann transport with three-phonon scattering and randomly sampled four-phonon processes, after a fit of force constants to given forces (9 atoms, 1,014 three-phonon q-points): 3.5 min on 16 vCPUs (Intel Xeon).", "Together these used 45 vCPU-hours."]}}